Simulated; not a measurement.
{"formula": "RbYHgTe3", "space_group": "Cmcm", "property": "spin–orbit splittings at the band edges", "method": {"name": "r²SCAN with spin–orbit coupling", "program": "dft", "known_error": "In our tests on 11 semiconductors with no atom heavier than tellurium, r²SCAN's split-off energies were typically 5% under the measured ones (in Carrier and Wei, arXiv:cond-mat/0403409), while its gaps are usually too narrow, and its spin splittings have had only one test against measurement (Sakano et al., arXiv:1205.3005)."}, "notes": ["The bands, and so the gap, were made self-consistent with spin–orbit coupling, with no atom moved.", "The crystal has an inversion, which with time reversal keeps every level twofold, so no band's spins are split.", "The remaining notes are on the crystal's structure and ground state.", "The gap in r²SCAN+rVV10 is typically 20 to 30% too narrow, by our tests.", "With spin–orbit coupling a gap in r²SCAN+rVV10 is usually too narrow, so it needn't be nearer the real one than the gap without."], "caution": "Some of these results are doubtful; see the notes after them.", "values": {"r²SCAN_gap_without_the_coupling_eV": 1.29, "r²SCAN_gap_with_the_coupling_eV": 1.08, "valence_top_at": "Γ", "conduction_bottom_at": "Γ", "valence_spin_splitting_meV": 0, "valence_spin_splitting_coefficient_α_eV_Å": 0, "conduction_spin_splitting_meV": 0, "conduction_spin_splitting_coefficient_α_eV_Å": 0}, "structure": {"cell": {"a": 4.467, "b": 15.969, "c": 11.723}, "sites": [["Rb", "4c", 0, 0.2461, 0.25], ["Y", "4a", 0, 0, 0], ["Hg", "4c", 0, 0.5431, 0.25], ["Te", "4c", 0, 0.9286, 0.25], ["Te", "8f", 0, 0.3685, 0.5452]], "relaxed_in": "r²SCAN+rVV10", "starting_structure": "a calculated one from the Alexandria database"}, "ground_state": {"method": "r²SCAN+rVV10", "program": "dft", "energy_above_hull_meV_per_atom": 0, "magnetic_order": "none"}, "notes_on_the_results": {"notes": ["Without the coupling, the valence edge at Γ has three levels within 316 meV. With it, the second pair of levels there lies 217 meV lower than the first, and the third 578 meV lower. The closest fit to one threefold level has a split-off energy of 415 meV. That doesn't count as a value, since levels so far apart may be unrelated, and fit by chance.", "Without the coupling, the conduction edge isn't a threefold level that lies clear of the other bands, so it gets no split-off energy."]}, "run_times": {"this_property": ["r²SCAN single point, 2 runs (12 atoms): 14 s (24 k-points) and 25 s (120 k-points) on 4 vCPUs (Intel Xeon).", "r²SCAN single point with band energies (12 atoms, 24 k-points, bands at 49 k-points): 25 s on 16 vCPUs (Intel Xeon).", "r²SCAN single point with band energies (12 atoms, 24 k-points, bands at 4 k-points): 18 s on 4 vCPUs (Intel Xeon).", "r²SCAN+SOC single point with band energies (12 atoms, 24 k-points, with a search for the band edges over many further k-points): 42 s on 16 vCPUs (Intel Xeon).", "Together these used 22 vCPU-minutes."]}}